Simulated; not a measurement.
{"formula": "NiO", "space_group": "Fm-3m", "property": "the elastic constants, and the bulk, shear and Young's moduli, in a hybrid", "method": {"name": "small strains in a hybrid, starting from the crystal as relaxed in HSEsol", "program": "dft", "run_in": "HSEsol", "as_run": ["The DFT code strained the relaxed crystal in HSEsol. Its stresses aren't corrected for its coarse k-mesh, since r²SCAN may not hold this insulator's state."], "in_general": "The crystal is strained slightly along each independent direction, in the hybrid that relaxed it and its own magnetic order. Each cell's atoms are relaxed on a coarse k-mesh, and r²SCAN's change of stress on a fine one corrects for that, except in a magnetic or correlated insulator, or where a strain nearly closes r²SCAN's gap. The moduli are Hill's means at 0 K. The DFT code relaxes the crystal and each strained cell's atoms, and gives the stresses. Our own scripts combine them and fit the constants."}, "caution": "Some of these results are doubtful; see the notes after them.", "structure": {"cell": {"a": 4.128}, "sites": [["Ni", "4a", 0, 0, 0], ["O", "4b", 0.5, 0.5, 0.5]], "relaxed_in": "HSEsol", "starting_structure": "a measured one from the Crystallography Open Database"}, "values": {"bulk_modulus_in_GPa": 232, "shear_modulus_in_GPa": 113, "Young's_modulus_in_GPa": 293}, "notes_on_the_results": {"notes": ["The DFT code strained the relaxed crystal in HSEsol. Its stresses aren't corrected for its coarse k-mesh, since r²SCAN may not hold this insulator's state.", "Elastic constants in GPa (atoms relaxed under strains of about 1%, averaged over magnetic domains): C₁₁ = 435, C₁₂ = 130, C₄₄ = 93.1.", "A polycrystal, by Hill's mean: bulk modulus 232 GPa, shear modulus 113 GPa, Young's modulus 293 GPa, Poisson's ratio 0.29."]}, "run_times": {"this_calculation": ["HSEsol relaxation in a fixed cell for the elastic constants, 5 runs (4 atoms, 196 k-points, spin-polarised, 1 step): 13 to 99 s each on 16 vCPUs, summing to 3.1 min."]}}